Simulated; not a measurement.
{"formula": "MgTe", "space_group": "P6_3mc", "property": "point defect", "of": {"defect": "Sc on Mg's site"}, "method": {"name": "HSE06 supercell at one k-point, with the atoms held where r²SCAN+rVV10 left them after a search in PBEsol, and corrected for its size", "program": "VASP 6.6.1, with our DFT code for the band gap and the permittivities, and pydefect 0.10.1 for the correction", "known_error": "Twenty donors' levels were 0.13 eV from measured ones on average, but the eight deeper than 0.1 eV were 0.3 off and the worst 1.2."}, "notes": ["Charges from +1 to −3 were calculated, in a supercell of 48 atoms whose images lie 11.8 Å apart. There, at one mean-value k-point, away from Γ, VASP relaxed 18 defect structures with PBEsol, and then, with r²SCAN+rVV10, the best at each charge that the defect held. A relaxation stops, often at its first step in the second functional, once it is predicted to gain under 4 meV more in the first or 8 meV in the second, and that gain is counted. One that runs out of steps may have up to 50 meV left. The size correction (after Kumagai and Oba) uses a static permittivity of 7.1 to 7.5 by axis.", "Where Sc has a partly filled d or f shell, its levels are less sure, since its structures and spins are r²SCAN's, and a hybrid too can misplace such a shell.", "Only the nearest neighbours are listed, so longer bonds may be left out.", "The remaining notes are on the crystal's structure and ground state.", "The gap in r²SCAN+rVV10 is typically 20 to 30% too narrow, by our tests.", "With spin–orbit coupling a gap in r²SCAN+rVV10 is usually too narrow, so it needn't be nearer the real one than the gap without."], "caution": "Some of these results are doubtful; see the notes after them.", "structure": {"cell": {"a": 4.559, "c": 7.426}, "sites": [["Mg", "2b", "1/3", "2/3", 0], ["Te", "2b", "1/3", "2/3", 0.3762]], "relaxed_in": "r²SCAN+rVV10", "starting_structure": "a measured one from the Crystallography Open Database"}, "values": {"host_band_gap_eV": 3.38, "stable_charges": [1, 0], "transition_levels": [{"charges": "+1/0", "above_valence_band_eV": 2.31, "below_conduction_band_eV": 1.07}]}, "ground_state": {"method": "r²SCAN+rVV10", "program": "our DFT code", "energy_above_hull_meV_per_atom": 0, "magnetic_order": "none"}, "notes_on_the_results": {"notes": ["VASP then ran HSE06 on four of the defect's structures and on the perfect cell, with the atoms held. Those are the states that were stable in r²SCAN or might become so, and the hybrid hasn't tested any other charge. The valence-band top is the perfect cell's highest level, moved by r²SCAN's step from its k-point to the true top, and the gap of 3.4 eV is HSE06's by our DFT code. These values leave out spin–orbit coupling, which narrows the ground state's gap by 0.26 eV.", "As the Fermi level rises through the gap, the defect's charge goes from +1 to 0. (+1/0) lies 2.31 eV above the valence-band top and 1.07 eV below the conduction-band bottom. No negative state was found to be stable in the gap (though the crossing (0/−1) lies only 0.25 eV inside the conduction band).", "Counting from the valence-band top, the study from r²SCAN+rVV10's energies, in the same gap, has (+1/0) at 2.45 eV.", "At a charge of +1, it has 4 Te at 2.79 Å, where Mg had 4 Te at 2.79 Å. At a charge of 0, with one unpaired electron and 95% of the atoms' spin on one Sc, it has 4 Te at 2.89 Å, where Mg had 4 Te at 2.79 Å.", "HSE06 often makes so wide a gap too narrow, by a few tenths of an eV or, in the widest, by over 2 eV, so levels may lie further from one edge or both than is given, and one just inside the true gap may be missed."]}, "run_times": {"this_property": ["Our DFT code, r²SCAN single point, 2 runs (4 atoms): 2 s (75 k-points) and 3 s (320 k-points) on 4 vCPUs (AMD EPYC).", "Our DFT code, r²SCAN single point with band energies, 3 runs (4 atoms): from 2 s (75 k-points, bands at 3 k-points) to 5 s (75 k-points, bands at 60 k-points) on 4 vCPUs (AMD EPYC), summing to 10 s.", "Our DFT code, HSE06 single point with band energies (4 atoms, 48 k-points, bands at 3 k-points): 14 s on 16 vCPUs (Intel Xeon).", "Our DFT code, r²SCAN DFPT Γ-point phonons, permittivity and Born charges with their ground state (4 atoms, 75 k-points, 600-point k-mesh for the field's response in a reduced basis): 68 s on 4 vCPUs (AMD EPYC).", "pydefect, finite-size charge corrections, 22 runs: 2 to 3 s each on 4 vCPUs, summing to 49 s.", "Its runs, timed or not, include those on the perfect crystal, and the semilocal search for the defect's structures."]}}